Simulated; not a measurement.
{"formula": "K2ZnPd2O6", "space_group": "C2/m", "property": "relaxed structure and formation energy", "method": {"name": "r²SCAN", "program": "dft", "known_error": "On oxides and halides in our tests, it missed measured formation enthalpies by 0.07 eV per atom and volumes by 1% on average. Its competing phases and elements may have used any of our builds. Put on one zero, their energies agreed within 0.13 meV per atom in nine of ten, but about one magnetic run in fifty ended in another state."}, "notes": ["A learned potential took the relaxation's first steps, and DFT finished it. No distortion of lower symmetry was looked for, except any that an order of spins or orbitals brings, so the crystal may be unstable against one.", "The hull is built from a list of measured and predicted phases of these elements, in the same method. Most of those were relaxed by a learned potential and then loosely by DFT, which in a few left the potential's cell as it was.", "In our tests the cohesive energies of 22 transition metals missed by 0.4 eV per atom on average, and a compound carries its elements' errors in proportion.", "A label such as O1 counts that element's sites, in the structure's order.", "The formation energy is relative to bcc K, hcp Zn, fcc Pd (ferromagnetic in r²SCAN, unlike the real metal; the moments lower that metal by about 10 meV per Pd atom) and O₂ molecules.", "Our list of phases has no other structure of this formula, so none was compared.", "The gap of an oxide of Zn, Cd, In or tetravalent Sn in r²SCAN is often half the real one."], "values": {"formation_energy_eV_per_atom": -1.138, "energy_above_hull_meV_per_atom": 0, "cohesive_energy_eV_per_atom": 3.72, "band_gap_eV": 1.76, "gap_is_direct": false, "least_direct_gap_eV": 1.78, "density_g_per_cm3": 5.03, "volume_Å3_per_atom": 13.58, "magnetic_order": "none", "dimensions_of_bonding": 3, "is_polar": false, "nearest_neighbours_Å": {"Pd–O": 2.02, "Zn–O": 2.1, "K–O": 2.67}, "neighbours": {"K": "6 O (4 at 2.67 and 2 at 2.70 Å)", "Zn": "6 O (2 at 2.10 and 4 at 2.11 Å) [ZnO₆ octahedron, angles 81 to 99°]", "Pd": "6 O (4 at 2.02 and 2 at 2.03 Å) [PdO₆ octahedron, angles 81 to 97°]", "O1": "2 Pd at 2.03 Å, 1 Zn at 2.10 Å and 2 K at 2.70 Å", "O2": "2 Pd at 2.02 Å, 1 Zn at 2.11 Å and 2 K at 2.67 Å"}, "shortest_distances_of_other_pairs_Å": {"K–K": 3.03, "Zn–Pd": 3.07, "Pd–Pd": 3.07, "K–Zn": 3.5, "K–Pd": 3.53}, "lowest_mixture_of_other_formulas": [{"formula": "K2Pd3O7", "space_group": "Pnma", "share_of_atoms": 0.545, "formation_energy_eV_per_atom": -0.888, "structure_is_by_analogy": true}, {"formula": "K2PdO3", "space_group": "P6_3/mcm", "share_of_atoms": 0.273, "formation_energy_eV_per_atom": -1.136, "structure_is_from": "Alexandria"}, {"formula": "ZnO", "space_group": "P6_3mc", "share_of_atoms": 0.182, "formation_energy_eV_per_atom": -1.636, "structure_is_from": "the Materials Project"}], "energy_above_that_mixture_meV_per_atom": -47}, "structure": {"cell": {"a": 5.308, "b": 9.261, "c": 6.307, "beta": 105.57}, "sites": [["K", "4g", 0, 0.1635, 0], ["Zn", "2c", 0, 0, 0.5], ["Pd", "4h", 0, 0.334, 0.5], ["O", "4i", 0.2909, 0, 0.3297], ["O", "8j", 0.2258, 0.1734, 0.6691]], "relaxed_in": "r²SCAN", "before_relaxation": {"source": "a calculated one from the Alexandria database", "space_group": "C2/m", "cell": {"a": 5.408, "b": 9.451, "c": 6.374, "beta": 105.73}, "sites": [["K", "4g", 0, 0.1635, 0], ["Zn", "2c", 0, 0, 0.5], ["Pd", "4h", 0, 0.3339, 0.5], ["O", "4i", 0.2896, 0, 0.3309], ["O", "8j", 0.2259, 0.1741, 0.6695]]}}, "notes_on_the_results": {"notes": ["Through its 6 O, Zn shares edges with 6 Pd. Through its 6 O, Pd shares edges with 3 Zn and 3 Pd. That count leaves out K.", "The relaxed crystal is itself among the listed phases, one from Alexandria.", "No moments survive from a start with parallel spins.", "The band gap is indirect, from a point near k = (0.25, 1, 0.31) to a point near k = (0.65, 0.01, −0.38). At their nearest, the two edges' k-points lie 0.16 Å⁻¹ apart. The least direct gap lies at a point near k = (0.71, 0, −0.3). Here k is in the reciprocal axes of the conventional cell."]}, "run_times": {"relaxation_and_ground_state": ["The learned potential PET-MAD, first guess at the structure, which DFT may not use (11 atoms): 10 s on 4 vCPUs (Intel Xeon).", "r²SCAN single point, 2 runs (11 atoms): 10 s (240 k-points) and 18 s (80 k-points, spin-polarised) on 4 vCPUs.", "r²SCAN relaxation (11 atoms, 80 k-points, 5 steps): 21 s on 4 vCPUs (Intel Xeon).", "r²SCAN single point with band energies, 3 runs (11 atoms, 80 k-points): from 8 s (bands at 45 k-points) to 26 s (bands at 116 k-points) on 4 vCPUs, summing to 53 s.", "Together these used 7.5 vCPU-minutes."]}}